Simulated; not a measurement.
{"material": "amorphous Sn₀.₉Zr₀.₁O₂ on monolayer MoSe₂", "family": "amorphous insulators on monolayer channels", "design": {"channel": "MoSe2", "host": "Sn", "guest": "Zr", "share": 0.1, "nitrogen": 0}, "what": "one periodic stack of amorphous Sn₀.₉Zr₀.₁O₂ and monolayer MoSe₂, with two interfaces", "formula": "Mo12Sn39Zr4H8O90Se24", "method": "A stack is periodic, with one perfect trigonal prismatic sheet of 12 formula units between the two faces of a film of the insulator. The film was melted and quenched alone by the learned potential PET-MAD, with every mass set to 25 u, and four hydrogens on each face, which extra anions balance (two H₂O in an oxide). Restraints kept it within 21 Å, the anions apart, and each hydrogen on an anion near its face. That potential, with D3's dispersion, laid the sheet on the film and set the stack's height. Then r²SCAN+rVV10 relaxed its atoms for up to about eight steps at Γ, and r²SCAN at one other k-point lined up the sheet and the film's middle by the potentials at their atoms. The insulator's edges are medians over 6 cells of the glass alone, which PET-MAD quenched and r²SCAN relaxed. They are from PBE0 with 1/ε∞ of exact exchange, in one snapshot of PET-MAD's zero-point and 300 K vibrations. The sheet is cut from the 2H crystal, as r²SCAN+rVV10 relaxes that. Its edges are the free sheet's in HSE06, each moved as spin–orbit coupling moves r²SCAN's. The code is our DFT code, but for the crystal, the spin–orbit shifts and the glass's ε∞, which are VASP's.", "check_against_measurements": {"summary": "This method failed its check, against 20 barriers for holes by photoemission on MoS₂ and WS₂ of one or more layers. A change of insulator was 1.31 eV off (root mean square), where 0.5 was allowed and predicting no change gives 1.28. The values were 1.0 eV off, and the worst, one each of TiO₂ and ZnO, 2.5 eV. Three changes of channel on silica were 0.95 eV off, against 0.57. Six conduction edges by internal photoemission were from 0.4 eV too low to 1.4 eV too high. These figures are from before hydrogen was tethered to the anions in the melt. The channel's gap, which the barrier for electrons subtracts, is unchecked, as are the density, the permittivity and the bonds.", "properties": {}}, "caveats": ["The barriers rest on the dipoles of the film's faces, which the potential and the assumed amount of hydrogen set, and the standard errors leave that out. The potential feels no long-range field, and nothing keeps a film unpolarised. So a stack's barriers are for the film's middle, between faces whose own can differ by 2 eV. An insulator that is grown on a sheet may meet it quite differently, and its screening of the sheet's gap isn't included.", "A stack has a gap if r²SCAN gives it over 0.3 eV at its one k-point. The others are averaged in, and the mean is unsound if they are the majority.", "By our own rule, a cell is partly crystallised if its cations' strongest Bragg peak is over half a perfect crystal's. Glassy ones have 0.15 to 0.4 of it, and some lie between.", "The hybrid's gaps of these glasses can miss those of real films by about 2 eV either way. Silica's is 9.9 eV against a measured 8.9 (Afanas'ev and Stesmans, 2000).", "The quick quench leaves defects in some films, such as molecules of water, or silicon with under four anions."], "this_stack": {"electron_barrier_ev": -1.719, "hole_barrier_ev": 3.405, "r2scan_gap_at_one_k_point_ev": 0.34}, "mean_of_all_stacks": {"electron_barrier_ev": -1.547, "hole_barrier_ev": 3.233, "percent_with_a_gap": 62.5}, "partly_crystallised": false, "strongest_bragg_peak_of_the_cations": 0.236, "closest_pair_across_without_hydrogen": {"atoms": "Se–O", "angstrom": 2.89}, "hydrogens_on_no_anion": 0, "quench_ps": 15.3, "structure_from_learned_potential": {"lattice_angstrom": [[11.46, 0.0, 0.0], [-5.73, 9.924, 0.0], [0.0, 0.0, 26.078]], "sites_fractional": [["Mo", 0.1577, 0.6407, 0.0564], ["Se", 0.8231, 0.3074, 0.9934], ["Se", 0.824, 0.3064, 0.1202], ["Mo", 0.3239, 0.9737, 0.0563], ["Se", 0.9898, 0.6404, 0.9935], ["Se", 0.9908, 0.6406, 0.1203], ["Mo", 0.1552, 0.1393, 0.0557], ["Se", 0.8244, 0.8083, 0.9939], ["Se", 0.8236, 0.8079, 0.1206], ["Mo", 0.3236, 0.4739, 0.0567], ["Se", 0.989, 0.1404, 0.9923], ["Se", 0.9904, 0.1409, 0.1199], ["Mo", 0.4905, 0.8074, 0.0561], ["Se", 0.1588, 0.4744, 0.9933], ["Se", 0.1566, 0.4736, 0.1202], ["Mo", 0.4893, 0.3058, 0.0567], ["Se", 0.1568, 0.9729, 0.9926], ["Se", 0.1576, 0.975, 0.1198], ["Mo", 0.6577, 0.6412, 0.0569], ["Se", 0.323, 0.3078, 0.9933], ["Se", 0.3206, 0.3044, 0.1187], ["Mo", 0.8238, 0.9743, 0.0567], ["Se", 0.4914, 0.6404, 0.993], ["Se", 0.4899, 0.6406, 0.1194], ["Mo", 0.6568, 0.1395, 0.0568], ["Se", 0.3236, 0.8068, 0.9925], ["Se", 0.324, 0.8074, 0.1197], ["Mo", 0.8238, 0.4735, 0.0571], ["Se", 0.4909, 0.14, 0.9933], ["Se", 0.4897, 0.1402, 0.1202], ["Mo", 0.9906, 0.808, 0.057], ["Se", 0.6568, 0.4731, 0.994], ["Se", 0.6562, 0.4729, 0.1201], ["Mo", 0.9904, 0.307, 0.0562], ["Se", 0.6576, 0.9742, 0.9927], ["Se", 0.6566, 0.9731, 0.1201], ["O", 0.6918, 0.6524, 0.9028], ["O", 0.9995, 0.233, 0.5091], ["O", 0.1373, 0.4812, 0.8011], ["Sn", 0.4068, 0.8645, 0.3898], ["Sn", 0.6103, 0.6763, 0.8398], ["Sn", 0.8204, 0.2675, 0.6177], ["O", 0.6713, 0.9883, 0.4982], ["O", 0.055, 0.5908, 0.6982], ["O", 0.2845, 0.7808, 0.5196], ["O", 0.2134, 0.0533, 0.4512], ["O", 0.6475, 0.736, 0.6184], ["O", 0.7676, 0.6204, 0.6785], ["Sn", 0.832, 0.463, 0.3051], ["Sn", 0.8114, 0.1874, 0.2833], ["Sn", 0.597, 0.2332, 0.3876], ["O", 0.2052, 0.6914, 0.6156], ["O", 0.3101, 0.3759, 0.7633], ["Sn", 0.8388, 0.8022, 0.6375], ["Sn", 0.8267, 0.9309, 0.7752], ["Zr", 0.8386, 0.4142, 0.4945], ["Sn", 0.594, 0.8402, 0.3094], ["O", 0.6749, 0.389, 0.7283], ["Sn", 0.5369, 0.5483, 0.2706], ["O", 0.344, 0.6847, 0.4354], ["O", 0.4663, 0.2862, 0.8991], ["O", 0.5283, 0.4379, 0.332], ["Sn", 0.3626, 0.9288, 0.7819], ["Sn", 0.3069, 0.3811, 0.6841], ["O", 0.0301, 0.8226, 0.6481], ["O", 0.8839, 0.6498, 0.3331], ["O", 0.3381, 0.742, 0.764], ["O", 0.6, 0.9177, 0.3784], ["Sn", 0.0263, 0.7578, 0.3849], ["Sn", 0.5326, 0.5677, 0.5795], ["Sn", 0.4566, 0.0341, 0.6591], ["Sn", 0.2552, 0.7154, 0.6928], ["O", 0.4194, 0.134, 0.5194], ["O", 0.8405, 0.7327, 0.4194], ["O", 0.2487, 0.5222, 0.7054], ["O", 0.0921, 0.761, 0.4582], ["O", 0.9268, 0.1469, 0.4132], ["O", 0.4432, 0.2605, 0.4148], ["Sn", 0.7142, 0.2373, 0.7483], ["O", 0.4008, 0.4291, 0.5173], ["O", 0.0078, 0.558, 0.5356], ["O", 0.1993, 0.8734, 0.8226], ["Sn", 0.6675, 0.0471, 0.8429], ["O", 0.8494, 0.4617, 0.6199], ["O", 0.6593, 0.7064, 0.3218], ["O", 0.3536, 0.518, 0.3037], ["O", 0.8551, 0.9335, 0.6992], ["O", 0.3925, 0.7733, 0.3169], ["O", 0.1835, 0.4389, 0.3779], ["O", 0.7056, 0.8857, 0.8404], ["O", 0.6247, 0.2171, 0.8189], ["O", 0.4423, 0.8411, 0.6568], ["O", 0.799, 0.3321, 0.2468], ["Sn", 0.3468, 0.3985, 0.366], ["O", 0.7724, 0.7321, 0.7865], ["Sn", 0.3923, 0.792, 0.5821], ["Sn", 0.0757, 0.323, 0.4379], ["Sn", 0.6608, 0.4153, 0.6502], ["O", 0.5622, 0.7272, 0.2394], ["Zr", 0.0086, 0.6576, 0.6078], ["O", 0.9958, 0.4545, 0.442], ["O", 0.4242, 0.972, 0.4539], ["O", 0.5255, 0.075, 0.7336], ["O", 0.5004, 0.5525, 0.4109], ["O", 0.3438, 0.1062, 0.6349], ["O", 0.4173, 0.6045, 0.8558], ["Sn", 0.6876, 0.5915, 0.3762], ["O", 0.9681, 0.9977, 0.6091], ["Sn", 0.961, 0.1257, 0.6646], ["Sn", 0.1545, 0.6215, 0.4782], ["Sn", 0.2549, 0.9359, 0.4968], ["Sn", 0.8571, 0.0496, 0.4797], ["O", 0.9086, 0.919, 0.4992], ["O", 0.2456, 0.3028, 0.4357], ["Sn", 0.4339, 0.5975, 0.4755], ["Sn", 0.4949, 0.284, 0.8249], ["Sn", 0.9812, 0.3319, 0.851], ["O", 0.0282, 0.3105, 0.6136], ["O", 0.8622, 0.2998, 0.6948], ["O", 0.7492, 0.2558, 0.5459], ["O", 0.2075, 0.1856, 0.5497], ["O", 0.2841, 0.9032, 0.7088], ["O", 0.0317, 0.5234, 0.3032], ["Sn", 0.6474, 0.5633, 0.7414], ["O", 0.5301, 0.6467, 0.7613], ["O", 0.1693, 0.1942, 0.6574], ["Zr", 0.1715, 0.3386, 0.5612], ["O", 0.5923, 0.4346, 0.5841], ["O", 0.2054, 0.4763, 0.4971], ["O", 0.046, 0.2424, 0.7316], ["O", 0.1932, 0.7275, 0.3736], ["O", 0.1004, 0.2535, 0.854], ["O", 0.8881, 0.3582, 0.7895], ["O", 0.0067, 0.4724, 0.9007], ["Sn", 0.336, 0.5691, 0.7864], ["O", 0.7021, 0.9983, 0.2658], ["O", 0.1154, 0.9298, 0.3506], ["O", 0.4502, 0.4253, 0.2123], ["O", 0.6232, 0.6656, 0.5073], ["O", 0.3331, 0.4536, 0.612], ["O", 0.8657, 0.7025, 0.5721], ["Zr", 0.211, 0.5833, 0.3278], ["Sn", 0.3439, 0.2431, 0.4872], ["O", 0.4266, 0.6596, 0.5497], ["O", 0.4318, 0.0573, 0.3584], ["Sn", 0.817, 0.7205, 0.4994], ["O", 0.7257, 0.4349, 0.3769], ["O", 0.7484, 0.2491, 0.3426], ["Sn", 0.0353, 0.4242, 0.7327], ["O", 0.767, 0.5284, 0.4844], ["O", 0.5939, 0.4804, 0.8133], ["O", 0.2514, 0.2192, 0.3329], ["Sn", 0.1586, 0.0273, 0.6102], ["O", 0.0025, 0.241, 0.2835], ["O", 0.4945, 0.9921, 0.5772], ["O", 0.1462, 0.8912, 0.5592], ["O", 0.0188, 0.0085, 0.791], ["O", 0.787, 0.086, 0.6333], ["O", 0.7122, 0.5203, 0.2562], ["O", 0.3142, 0.1574, 0.7987], ["O", 0.6799, 0.2365, 0.4545], ["O", 0.5043, 0.4433, 0.6858], ["O", 0.6276, 0.2202, 0.6455], ["Sn", 0.5792, 0.0942, 0.5106], ["Sn", 0.2731, 0.0921, 0.376], ["O", 0.7574, 0.0756, 0.7733], ["Sn", 0.1575, 0.199, 0.7916], ["O", 0.4727, 0.9451, 0.8441], ["O", 0.8177, 0.1767, 0.8845], ["H", 0.0264, 0.1836, 0.3025], ["H", 0.3591, 0.363, 0.2229], ["H", 0.4987, 0.7211, 0.2137], ["H", 0.6804, 0.4515, 0.2298], ["H", 0.143, 0.9057, 0.8081], ["H", 0.3768, 0.215, 0.9071], ["H", 0.7033, 0.5761, 0.8963], ["H", 0.0699, 0.558, 0.8857]]}, "structure_after_r2scan": {"lattice_angstrom": [[11.46, 0.0, 0.0], [-5.73, 9.924, 0.0], [0.0, 0.0, 26.078]], "sites_fractional": [["Mo", 0.1508, 0.6228, 0.0621], ["Se", 0.8182, 0.2899, 0.998], ["Se", 0.8181, 0.2887, 0.1257], ["Mo", 0.3184, 0.9567, 0.0619], ["Se", 0.9847, 0.6239, 0.9985], ["Se", 0.9846, 0.6225, 0.1263], ["Mo", 0.1481, 0.1203, 0.0614], ["Se", 0.8185, 0.79, 0.9989], ["Se", 0.8178, 0.79, 0.1266], ["Mo", 0.3173, 0.4566, 0.0619], ["Se", 0.9822, 0.1216, 0.9977], ["Se", 0.9837, 0.1225, 0.1257], ["Mo", 0.4841, 0.7899, 0.0615], ["Se", 0.1513, 0.4567, 0.9983], ["Se", 0.1507, 0.4559, 0.1258], ["Mo", 0.4845, 0.2887, 0.0617], ["Se", 0.1501, 0.9541, 0.9981], ["Se", 0.1513, 0.9562, 0.1257], ["Mo", 0.6522, 0.6237, 0.0625], ["Se", 0.3161, 0.2887, 0.9988], ["Se", 0.3148, 0.2865, 0.124], ["Mo", 0.8175, 0.9559, 0.0622], ["Se", 0.4858, 0.6233, 0.9982], ["Se", 0.4837, 0.6233, 0.1249], ["Mo", 0.6515, 0.1227, 0.0618], ["Se", 0.317, 0.7894, 0.9979], ["Se", 0.3179, 0.7898, 0.1256], ["Mo", 0.8197, 0.4562, 0.062], ["Se", 0.485, 0.1227, 0.9979], ["Se", 0.4852, 0.1231, 0.1256], ["Mo", 0.984, 0.7893, 0.0627], ["Se", 0.6529, 0.4571, 0.9988], ["Se", 0.6523, 0.455, 0.1249], ["Mo", 0.9843, 0.2892, 0.0618], ["Se", 0.6515, 0.9561, 0.9977], ["Se", 0.6505, 0.956, 0.1256], ["O", 0.6909, 0.6602, 0.9007], ["O", 0.9984, 0.2351, 0.5008], ["O", 0.1381, 0.488, 0.7978], ["Sn", 0.4207, 0.8743, 0.3894], ["Sn", 0.6109, 0.6787, 0.8372], ["Sn", 0.8193, 0.2755, 0.6158], ["O", 0.6725, 0.0028, 0.496], ["O", 0.0551, 0.5972, 0.6955], ["O", 0.2859, 0.7897, 0.5185], ["O", 0.2134, 0.0594, 0.4501], ["O", 0.6438, 0.7405, 0.6144], ["O", 0.7636, 0.6276, 0.6746], ["Sn", 0.855, 0.477, 0.2983], ["Sn", 0.8276, 0.168, 0.3228], ["Sn", 0.5865, 0.2254, 0.3865], ["O", 0.2049, 0.6996, 0.6125], ["O", 0.3053, 0.3788, 0.7585], ["Sn", 0.8353, 0.8085, 0.6339], ["Sn", 0.8217, 0.9338, 0.7715], ["Zr", 0.8367, 0.4264, 0.4922], ["Sn", 0.6098, 0.8281, 0.3183], ["O", 0.6787, 0.3981, 0.7245], ["Sn", 0.5515, 0.5494, 0.2704], ["O", 0.3417, 0.6927, 0.4355], ["O", 0.4809, 0.3012, 0.9], ["O", 0.5374, 0.4335, 0.3318], ["Sn", 0.363, 0.9339, 0.7777], ["Sn", 0.3045, 0.3862, 0.68], ["O", 0.0279, 0.8306, 0.6443], ["O", 0.8923, 0.6456, 0.3338], ["O", 0.3398, 0.7477, 0.76], ["O", 0.5891, 0.8566, 0.3925], ["Sn", 0.0358, 0.7658, 0.3822], ["Sn", 0.5294, 0.5723, 0.5756], ["Sn", 0.4555, 0.0409, 0.6558], ["Sn", 0.2556, 0.7197, 0.6894], ["O", 0.4185, 0.1434, 0.5182], ["O", 0.8483, 0.7369, 0.4153], ["O", 0.2469, 0.5272, 0.7003], ["O", 0.1008, 0.7707, 0.455], ["O", 0.9184, 0.1676, 0.4034], ["O", 0.4418, 0.2665, 0.4128], ["Sn", 0.7135, 0.244, 0.7469], ["O", 0.4029, 0.4395, 0.5118], ["O", 0.0076, 0.5705, 0.5326], ["O", 0.196, 0.8746, 0.8157], ["Sn", 0.666, 0.0504, 0.8407], ["O", 0.8485, 0.471, 0.6161], ["O", 0.6766, 0.6952, 0.3232], ["O", 0.3724, 0.5296, 0.3038], ["O", 0.8511, 0.9379, 0.6954], ["O", 0.4126, 0.7877, 0.3165], ["O", 0.1998, 0.4618, 0.3768], ["O", 0.7024, 0.8883, 0.8362], ["O", 0.6219, 0.2216, 0.8169], ["O", 0.4437, 0.8459, 0.6539], ["O", 0.7874, 0.2896, 0.2807], ["Sn", 0.3563, 0.4058, 0.3648], ["O", 0.7692, 0.7354, 0.7822], ["Sn", 0.3947, 0.7989, 0.5799], ["Sn", 0.0799, 0.3383, 0.433], ["Sn", 0.6597, 0.4224, 0.6467], ["O", 0.5839, 0.7343, 0.2438], ["Zr", 0.0082, 0.6661, 0.6049], ["O", 0.9942, 0.464, 0.4397], ["O", 0.4326, 0.9831, 0.4531], ["O", 0.5246, 0.0839, 0.7297], ["O", 0.5079, 0.5517, 0.4102], ["O", 0.3409, 0.1122, 0.6326], ["O", 0.4172, 0.6065, 0.8517], ["Sn", 0.697, 0.5771, 0.3776], ["O", 0.964, 0.004, 0.605], ["Sn", 0.9576, 0.1302, 0.6616], ["Sn", 0.1565, 0.6294, 0.4771], ["Sn", 0.2604, 0.9455, 0.495], ["Sn", 0.8505, 0.0587, 0.4703], ["O", 0.9067, 0.931, 0.4885], ["O", 0.2394, 0.3024, 0.4315], ["Sn", 0.4437, 0.6133, 0.4711], ["Sn", 0.4925, 0.2877, 0.8259], ["Sn", 0.9815, 0.3373, 0.8496], ["O", 0.0243, 0.314, 0.609], ["O", 0.8599, 0.3105, 0.6921], ["O", 0.7552, 0.2668, 0.5435], ["O", 0.2066, 0.1931, 0.547], ["O", 0.2841, 0.9079, 0.7041], ["O", 0.0542, 0.5467, 0.2915], ["Sn", 0.6435, 0.5656, 0.738], ["O", 0.5273, 0.65, 0.756], ["O", 0.1657, 0.1978, 0.655], ["Zr", 0.1657, 0.3431, 0.5568], ["O", 0.594, 0.4433, 0.58], ["O", 0.2007, 0.4804, 0.4948], ["O", 0.0412, 0.248, 0.7277], ["O", 0.2029, 0.7395, 0.3682], ["O", 0.1007, 0.259, 0.8504], ["O", 0.8877, 0.3625, 0.7875], ["O", 0.0071, 0.4723, 0.9009], ["Sn", 0.3361, 0.5741, 0.7829], ["O", 0.7578, 0.9925, 0.2905], ["O", 0.1012, 0.9383, 0.3502], ["O", 0.4651, 0.4173, 0.2156], ["O", 0.6271, 0.6787, 0.5047], ["O", 0.3299, 0.4555, 0.6073], ["O", 0.8662, 0.7125, 0.5671], ["Zr", 0.2279, 0.5995, 0.3228], ["Sn", 0.3423, 0.2506, 0.4847], ["O", 0.4254, 0.6658, 0.5461], ["O", 0.4112, 0.0497, 0.3587], ["Sn", 0.8195, 0.7329, 0.4945], ["O", 0.7359, 0.4153, 0.3689], ["O", 0.6675, 0.1168, 0.3674], ["Sn", 0.0338, 0.4304, 0.7305], ["O", 0.7617, 0.5373, 0.4756], ["O", 0.5867, 0.4818, 0.809], ["O", 0.2573, 0.2286, 0.3303], ["Sn", 0.1559, 0.0345, 0.6072], ["O", 0.0207, 0.2675, 0.3042], ["O", 0.4925, 0.9996, 0.5753], ["O", 0.1458, 0.9008, 0.5557], ["O", 0.015, 0.0139, 0.7856], ["O", 0.7831, 0.0933, 0.6322], ["O", 0.7316, 0.5184, 0.2518], ["O", 0.3119, 0.1639, 0.7986], ["O", 0.6718, 0.2555, 0.4561], ["O", 0.5006, 0.4445, 0.6821], ["O", 0.6243, 0.2277, 0.6404], ["Sn", 0.5814, 0.1083, 0.5102], ["Sn", 0.2651, 0.0955, 0.3744], ["O", 0.7525, 0.0799, 0.7699], ["Sn", 0.1559, 0.2031, 0.7885], ["O", 0.4717, 0.9474, 0.8393], ["O", 0.818, 0.1783, 0.8812], ["H", 0.0637, 0.2164, 0.3128], ["H", 0.3725, 0.3565, 0.2255], ["H", 0.5274, 0.7379, 0.2171], ["H", 0.6956, 0.4558, 0.2231], ["H", 0.1442, 0.9143, 0.803], ["H", 0.389, 0.2672, 0.9114], ["H", 0.6567, 0.5653, 0.9069], ["H", 0.0694, 0.5605, 0.8876]]}, "definitions": "The barrier for holes is the channel's valence edge less the insulator's, and that for electrons is the insulator's conduction edge less the channel's. By our own rule, the glass's valence edge passes over one filled level for every 20 anions, which in oxides usually puts it 0.2 to 0.7 eV under the highest, and with nitrogen can put it further. Its conduction edge passes over up to as many empty levels that are spread over fewer than ten atoms.", "run_times": ["r²SCAN and HSE06 on the channel in our DFT code, 2 runs (3 to 12 atoms): 10 to 58 s each on 16 vCPUs (AMD EPYC).", "melt, quench and vibrations of the glass with PET-MAD, 6 runs (111 atoms): 1,731 to 2,697 s each on 4 vCPUs (AMD EPYC).", "r²SCAN relaxation of the glass in our DFT code, 6 runs (111 atoms): 116 to 517 s each on 16 vCPUs (AMD EPYC, Intel Xeon).", "levels of the glass in our DFT code, once with HSE06 and twice with dielectric-dependent PBE0, 6 runs (111 atoms): 345 to 764 s each on 16 vCPUs (AMD EPYC, Intel Xeon).", "melt and quench of the film with PET-MAD, 16 runs (141 atoms): 1,997 to 3,163 s each on 4 vCPUs (AMD EPYC).", "relaxation of the sheet on the film with PET-MAD and D3, 16 runs (177 atoms): 268 to 805 s each on 4 vCPUs (AMD EPYC, Intel Xeon).", "r²SCAN+rVV10 relaxation of the stack in our DFT code, 16 runs (177 atoms): 80 to 367 s each on 16 vCPUs (AMD EPYC, Intel Xeon)."]}